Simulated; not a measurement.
{"formula": "RbSbSeS", "space_group": "P-1", "property": "spin–orbit splittings at the band edges", "method": {"name": "r²SCAN with spin–orbit coupling", "program": "dft", "known_error": "In our tests on 11 semiconductors with no atom heavier than tellurium, r²SCAN's split-off energies were typically 5% under the measured ones (in Carrier and Wei, arXiv:cond-mat/0403409), while its gaps are usually too narrow, and its spin splittings have had only one test against measurement (Sakano et al., arXiv:1205.3005)."}, "notes": ["The bands, and so the gap, were made self-consistent with spin–orbit coupling, with no atom moved.", "The crystal has an inversion, which with time reversal keeps every level twofold, so no band's spins are split.", "Coordinates of k are in the reciprocal axes of the conventional cell.", "The remaining notes are on the crystal's structure and ground state.", "The gap in r²SCAN+rVV10 is typically 20 to 30% too narrow, by our tests."], "structure": {"cell": {"a": 6.501, "b": 6.821, "c": 7.033, "alpha": 113.93, "beta": 106.69, "gamma": 93.77}, "sites": [["Rb", "2i", 0.1568, 0.3606, 0.2485], ["Sb", "2i", 0.4187, 0.0926, 0.7688], ["Se", "2i", 0.2109, 0.8839, 0.2957], ["S", "2i", 0.3582, 0.7423, 0.7781]], "relaxed_in": "r²SCAN+rVV10", "starting_structure": "a calculated one from the Open Quantum Materials Database"}, "values": {"r²SCAN_gap_without_the_coupling_eV": 1.8, "r²SCAN_gap_with_the_coupling_eV": 1.76, "valence_top_at": "zone-boundary point k = (0.5, −0.5, 0)", "conduction_bottom_at": "near k = (0.47, −0.54, 0.3)", "valence_spin_splitting_meV": 0, "valence_spin_splitting_coefficient_α_eV_Å": 0, "conduction_spin_splitting_meV": 0, "conduction_spin_splitting_coefficient_α_eV_Å": 0}, "ground_state": {"method": "r²SCAN+rVV10", "program": "dft", "energy_above_hull_meV_per_atom": 17, "magnetic_order": "none"}, "notes_on_the_results": {"notes": ["Without the coupling, neither edge is a threefold level that lies clear of the other bands, so no split-off energy is given."]}, "run_times": {"this_property": ["r²SCAN single point (8 atoms, 36 k-points): 8 s on 4 vCPUs (AMD EPYC).", "r²SCAN single point (8 atoms, 150 k-points): 23 s on 16 vCPUs (Intel Xeon).", "r²SCAN single point with band energies (8 atoms, 36 k-points, bands at 155 k-points): 9 s on 16 vCPUs (AMD EPYC).", "r²SCAN single point with band energies, 2 runs (8 atoms, 36 k-points): 15 s (bands at 45 k-points) and 24 s (bands at 74 k-points) on 4 vCPUs.", "r²SCAN+SOC single point with band energies (8 atoms, 36 k-points, with a search for the band edges over many further k-points): 16 s on 16 vCPUs (Intel Xeon).", "Together these used 16 vCPU-minutes."]}}